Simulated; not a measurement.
{"formula": "Dy4Te3S4", "space_group": "C2/m", "property": "band gap", "method": {"name": "HSE06, without phonons or spin–orbit coupling, but for the values that name the coupling", "program": "our DFT code", "known_error": "In our tests on six semiconductors with 4f electrons in the core, HSE06's gap was narrower than the measured one, mostly an edge of absorption, by 0.35 eV on average and by up to 0.6."}, "notes": ["HSE06's band edges were sought on its k-mesh, at points where the ground state's bands lie at or near their edges, and where its own levels pointed to a narrower gap. So a place that symmetry doesn't fix is usually taken from those bands, and is only rough.", "Real 4f levels can lie within the gap, and absorb light below it.", "Coordinates of k are in the reciprocal axes of the conventional cell.", "The remaining notes are on the crystal's structure and ground state.", "Dy is calculated as trivalent, with its 4f electrons held in the core, so their moment and levels are left out. Its PAW file is pslibrary's, regenerated with an added f projector that was set by agreement with VASP.", "The ground state's values with spin–orbit coupling are our DFT code's without it, plus the changes that VASP finds in r²SCAN, since our DFT code can't add it with our PAW files that hold 4f electrons in the core."], "structure": {"cell": {"a": 6.693, "b": 13.771, "c": 6.68, "beta": 103.2}, "sites": [["Dy", "8j", 0.2394, 0.3394, 0.744], ["Te", "2a", 0, 0, 0], ["Te", "4i", 0.3673, 0, 0.6348], ["S", "4g", 0, 0.2824, 0], ["S", "4h", 0, 0.2113, 0.5]], "relaxed_in": "r²SCAN+rVV10", "starting_structure": "a calculated one from the Materials Project"}, "values": {"band_gap_eV": 2.07, "gap_type": "indirect, but nearly direct", "valence_top_at": "near k = (0, 0.36, 0.5)", "conduction_bottom_at": "zone-boundary point k = (0, 0, 0.5)", "least_direct_gap_eV": 2.09, "least_direct_gap_at": "zone-boundary point k = (0, 0, 0.5)", "band_gap_with_spin_orbit_eV": 2.01, "least_direct_gap_with_spin_orbit_eV": 2.02}, "ground_state": {"method": "r²SCAN+rVV10", "program": "our DFT code", "energy_above_hull_meV_per_atom": 0, "band_gap_eV": 1.65, "band_gap_with_spin_orbit_eV": 1.59, "magnetic_order_without_4f_moments": "none"}, "notes_on_the_results": {"notes": ["At their nearest, the two edges' k-points lie 0.16 Å⁻¹ apart.", "The gap with spin–orbit coupling is HSE06's, less the 0.06 eV that the coupling takes from the gap in VASP's r²SCAN on this structure. That is only an estimate. The least direct gap with it is estimated in the same way. The coupling can't be added in our DFT code, since our PAW files with 4f electrons in the core are only scalar-relativistic."]}, "run_times": {"this_property": ["Our DFT code, HSE06 single point with band energies (11 atoms, 36 k-points, bands at 6 k-points): 2.3 min on 16 vCPUs (AMD EPYC)."]}}